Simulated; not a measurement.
{"formula": "AcMn2PaO8", "space_group": "I-4", "property": "refractive index and optical absorption", "method": {"name": "r²SCAN+U by independent particles, moved to HSE06's gap, without excitons, local fields, phonons or spin–orbit coupling", "program": "dft", "known_error": "We have no test on magnets, and in our tests on 54 other crystals with direct gaps over 1.2 eV, it missed the refractive index measured below the gap by 3% on average."}, "notes": ["In a magnet one shift for all transitions is crude, and those within an ion's own shell, which colour many such crystals, are missing. If p, d or f levels of Pa form a band edge, spin–orbit coupling mixes them, which can brighten a weak or forbidden transition, though not one that parity forbids. r²SCAN+U misplaces the f levels of Pa, so the transitions from or to them are unreliable.", "Spin–orbit coupling, which is left out, narrows the band gap by an estimated 0.13 eV, and may move the onsets by as much.", "The onsets share the error of HSE06's gap. In our tests on 44 magnetic insulators of 3d metals, HSE06 missed the measured gap, mostly an edge of absorption, by 0.7 eV on average, and was usually too wide.", "The remaining notes are on the crystal's structure and ground state.", "Few compounds of Pa have been made, so a missing competing phase is likelier than usual.", "In our tests on oxides, the gap in r²SCAN with a U missed measured ones by 0.5 eV on average, and was about as often too wide as too narrow.", "With spin–orbit coupling a gap in r²SCAN+U is usually too narrow, so it needn't be nearer the real one than the gap without.", "r²SCAN+U can choose the wrong magnetic order, or give one to a crystal that really has none."], "caution": "Some of these results are doubtful; see the notes after them.", "values": {"refractive_index_at_long_wavelengths": 2.26, "electronic_permittivity": 5.09, "refractive_index_at_589_nm": 2.39, "refractive_index_at_589_nm_by_polarisation": {"across c": 2.46, "along c": 2.23}, "birefringence_at_long_wavelengths": 0.188, "birefringence_at_589_nm": 0.227, "abbe_number": null, "onset_of_direct_absorption_at_1_per_μm_eV": 2.77, "onset_above_band_gap_eV": 0.04, "onset_of_direct_absorption_at_10_per_μm_eV": 3.08, "direct_absorption_at_589_nm_per_μm": 0, "efficiency_of_an_ideal_solar_cell_0.5_μm_thick_by_direct_absorption_percent": 7.6}, "structure": {"cell": {"a": 5.223, "c": 11.815}, "sites": [["Mn", "2a", 0, 0, 0], ["Mn", "2c", 0, 0.5, 0.25], ["Ac", "2b", 0, 0, 0.5], ["Pa", "2d", 0, 0.5, 0.75], ["O", "8g", 0.1305, 0.2427, 0.9238], ["O", "8g", 0.1762, 0.7873, 0.3101]], "relaxed_in": "r²SCAN+U (U = 1.7 eV on Mn)", "starting_structure": "a calculated one from the Alexandria database"}, "ground_state": {"method": "r²SCAN+U", "program": "dft", "energy_above_hull_meV_per_atom": 203, "magnetic_order": "antiferromagnetic"}, "notes_on_the_results": {"notes": ["Every transition is moved up by 1.19 eV, which makes the least direct gap 2.74 eV, as in HSE06. That is also its band gap, to within 0.02 eV.", "The transition across r²SCAN+U's least direct gap is weak: its Kane energy 2|p|²/m is 0.02 eV, as a mean over polarisations (0.02 across c and 0.01 along c). No transition at that point up to 3.0 eV higher has a mean Kane energy of 1 eV.", "The polarisations' onsets lie close together: their spread, from where one reaches 1 per μm to where all do, is 0.03 eV.", "Up to 10 eV, the mean ε₂, smoothed by 0.1 eV, has a peak of 5.4 at 5.2 eV.", "The mean index rises by 0.1446 from 656 to 486 nm, for an Abbe number of 9.6, which doesn't count, since the crystal absorbs at or near those wavelengths.", "Sunlight (AM1.5G) offers 3.8 mA/cm² above the band gap of 2.73 eV, of which a film 500 nm thick on a mirror, with no reflection at its front, absorbs 3.4. With only the radiative loss of a perfect absorber with that gap, a film's efficiency would be 7.6%.", "The order of its spins splits polarisations that the given structure makes alike, so the spread of the onsets is unsure, and the birefringence may owe something to that order."]}, "run_times": {"this_property": ["HSE06 single point with band energies (24 atoms, 18 k-points, bands at 11 k-points, spin-polarised): 9.5 min on 32 vCPUs (AMD EPYC).", "r²SCAN+U single point with independent-particle optics, 2 runs (24 atoms, 128 k-points, spin-polarised): 77 s (1 k-point for the optics, 102 empty bands) and 32 min (139 empty bands, k·p interpolation between the k-points) on 16 vCPUs.", "Together these used 14 vCPU-hours."]}}